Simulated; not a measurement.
{"formula": "Ta4Nb4Ru", "space_group": "I4/mmm", "property": "phonon-limited electrical resistivity", "method": {"name": "Harmonic phonons and their coupling to the electrons by linear response in PBEsol, with spin–orbit coupling, and then the Boltzmann equation, whose result our own script scales to the converged plasma energy", "program": "dft", "known_error": "In our tests on 16 heavy metals it gave 0.6 to 1.3 times the measured resistivities, and typically 0.85 times."}, "notes": ["Ta and Nb are ordered here on sites with like surroundings, over which a real sample may mix them at random. The resistivity is the ordered model's. Scattering by disorder is left out, and can far outweigh the phonons', so the disordered alloy's may be many times higher.", "The mesh of phonons stands for a supercell 17 Å wide. The electrons' smearing of 0.4 eV, with which the phonons were calculated, can hide a weak charge-density wave. For the sums over the Fermi surface, the phonons and their coupling were interpolated onto a much denser mesh.", "The resistivity that is given without an axis is the inverse of the conductivity's mean over directions, the mean free path is a mean too, and the plasma energy a root mean square.", "The mean free path isn't scaled to the converged plasma energy, and its convergence with the mesh for the Fermi surface wasn't checked. With an eighth of the points on the mesh for the Fermi surface, the resistivity comes out within 1%, and the wire's differs by under 1%. The full mesh's density of states is within 3% of the converged one. The phonons' own mesh wasn't refined.", "In our tests on 19 superconductors, which were without spin–orbit coupling, λ in PBEsol missed the value inferred from experiment by a factor of 1.4 on average.", "It's in PBEsol since we don't run r²SCAN's linear response with spin–orbit coupling."], "caution": "Some of these results are doubtful; see the notes after them.", "values": {"resistivity_300K_microohm_cm": 22, "resistivity_by_axis_300K_microohm_cm": {"a": 30, "c": 14}, "resistivity_rise_300K_percent_per_K": 0.36, "resistivity_77K_microohm_cm": 3.3, "resistivity_of_8nm_wire_along_best_of_three_axes_300K_microohm_cm": 20, "current_weighted_mean_free_path_300K_nm": 4.3, "drude_lifetime_300K_fs": 7.1, "electronic_thermal_conductivity_by_wiedemann_franz_300K_W_per_m_K": 33, "plasma_energy_eV": 5.6, "plasma_energy_by_axis_eV": {"a": 4.8, "c": 6.9}, "root_mean_square_fermi_speed_1e6_m_per_s": 0.46, "states_of_both_spins_at_fermi_level_per_eV_per_atom": 0.96, "electron_phonon_coupling_lambda": 0.61, "transport_electron_phonon_coupling": 0.58, "phonon_energy_below_which_half_of_the_transport_coupling_lies_meV": 19, "phonon_energy_below_which_half_of_the_resistivity_at_77K_lies_meV": 16}, "structure": {"cell": {"a": 9.813, "c": 3.249}, "sites": [["Ta", "8h", 0.3378, 0.3378, 0], ["Nb", "8i", 0.3323, 0, 0], ["Ru", "2a", 0, 0, 0]], "relaxed_in": "r²SCAN", "starting_structure": "a calculated one from the Alexandria database"}, "ground_state": {"method": "r²SCAN", "program": "dft", "energy_above_hull_meV_per_atom": 0, "magnetic_order": "none"}, "notes_on_the_results": {"notes": ["The values aren't for the structure given, but for the one to which it relaxes again in PBEsol without spin–orbit coupling, where its volume is 2.3% smaller.", "In μΩ cm, the resistivity is 1207 times the transport coupling, λ_tr, over the square of the plasma energy in eV, times 0.96 for how fully 300 K excites the phonons, and times 1.03 for the rest: the current favours the states that scatter least, and the bands change within kT of the Fermi level. The rise with temperature and the value at 77 K are by Ziman's formula, which at 77 K lay 10 to 80% above the full Boltzmann equation in our tests.", "The wire is a square one along c, the best of three directions at right angles, whose walls scatter every electron diffusely. Wires in other directions may differ: in our two tests on cubic metals, they gave up to 7% more in NiAl, and about twice as much in ReO₃."]}, "run_times": {"this_property": ["PBEsol single point, 2 runs (9 atoms): 8 s (81 k-points) and 18 s (648 k-points) on 4 vCPUs (Intel Xeon).", "PBEsol relaxation (9 atoms, 375 k-points, 6 steps): 21 s on 4 vCPUs (Intel Xeon).", "PBEsol+SOC DFPT electron–phonon coupling with its ground state, Boltzmann resistivity and Eliashberg equations (9 atoms, 192 k-points, 24-point q-mesh, 3,000-point fine k- and q-mesh): 77 min on 60 vCPUs (Intel Xeon).", "Together these used 77 vCPU-hours."]}}